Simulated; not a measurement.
{"formula": "SrCF", "space_group": "C2/m", "property": "point defect", "of": {"defect": "S on F's site"}, "method": {"name": "r²SCAN supercell at one k-point, searched from several starting structures in PBEsol, relaxed in VASP, given its energies by single points in our DFT code, corrected for its size, and set against HSE06's band edges", "program": "VASP 6.6.1 for the supercells' structures, with our DFT code for their energies, our DFT code for the band edges and the permittivity, and pydefect 0.10.1 for the correction", "known_error": "Twenty-four acceptors' levels were 0.26 eV from measured ones on average, and mostly too deep; formation energies were 0.5 eV off for Schottky and Frenkel pairs, nearly all in halides, and a like calculation of neutral oxygen vacancies was 0.8 eV off. All those tests but the oxygen vacancies' had VASP's energies for the supercells, and not our DFT code's. The cells weren't relaxed again in our DFT code, which would usually change the energies only slightly."}, "notes": ["Charges from +3 to −1 were calculated, in a supercell of 48 atoms whose images lie 9.7 Å apart. There, at one mean-value k-point, away from Γ, VASP relaxed 16 defect structures with PBEsol, and then, with r²SCAN, the best at each charge that the defect held. A relaxation stops, often at its first step in the second functional, once it is predicted to gain under 4 meV more in the first or 8 meV in the second, and that gain is counted. One that runs out of steps may have up to 50 meV left. The size correction (after Kumagai and Oba) uses a static permittivity of 7.3 to 7.4 by axis.", "The remaining notes are on the crystal's structure and ground state.", "The gap in r²SCAN is typically 20 to 30% too narrow, by our tests."], "caution": "Some of these results are doubtful; see the notes after them.", "structure": {"cell": {"a": 7.198, "b": 4.097, "c": 7.235, "beta": 95.52}, "sites": [["Sr", "4i", 0.1469, 0, 0.2676], ["C", "4i", 0.453, 0, 0.0682], ["F", "4i", 0.1775, 0, 0.613]], "relaxed_in": "r²SCAN", "starting_structure": "a calculated one from the Alexandria database"}, "values": {"host_band_gap_eV": 5.02, "stable_charges": [3, 1, -1], "transition_levels": [{"charges": "+3/+1", "above_valence_band_eV": 0.6, "below_conduction_band_eV": 4.41}, {"charges": "+1/-1", "above_valence_band_eV": 2.81, "below_conduction_band_eV": 2.21}], "formation_energy_with_fermi_level_at_valence_band_top_eV": {"+3": -0.34, "+2": 0.76, "+1": 0.86, "0": 4.57, "-1": 6.49}, "formation_energy_with_fermi_level_in_mid_gap_eV": 3.37, "growth_for_these_energies": {"favours_the_defect": "most", "chemical_potentials_from_elements_at_0_K_eV": {"S": -4.54, "F": -6.17}, "in_equilibrium_with": ["the phases into which the crystal would decompose, in its place", "solid Sr₂C₃ from our own calculations", "solid SrC₆ from the Materials Project", "solid SrF₂ from the Materials Project", "solid SrS from the Materials Project"]}}, "ground_state": {"method": "r²SCAN", "program": "our DFT code", "energy_above_hull_meV_per_atom": 16, "magnetic_order": "none"}, "notes_on_the_results": {"notes": ["Aligned by the mean electrostatic potential, HSE06's valence-band top lies 0.70 eV below r²SCAN's, and its conduction-band bottom 0.34 eV above r²SCAN's, whose gap is 3.97 eV with the supercell's settings. Unless it is said below, a deep level stays put while those edges move, so its depth changes by that edge's shift.", "The formation energies and levels are from single points in our DFT code with r²SCAN, at the same k-point, on the structures that VASP relaxed: the perfect cell's and the defect's at charges of +3, +2, +1, 0 and −1. The elements' energies are our DFT code's too, as the chemical potentials are. The structures, the spins and the orbitals that decide which states count are VASP's. So are r²SCAN's own gap and band edges above, and the energy by which the perfect crystal traps a carrier, which therefore compares only roughly with the energies here.", "The level (+3/+1) takes more than one electron at once (negative U), and there the charge +2 lies 0.50 eV higher. The level (+1/−1) takes more than one electron at once (negative U), and there the charge 0 lies 0.90 eV higher.", "At a charge of −1, it has 4 Sr at 2.69 to 2.73 Å and 3 F at 3.08 to 3.14 Å, where F had 4 Sr at 2.49 to 2.57 Å and 3 F at 2.89 Å. At a charge of +1, it has 1 C at 1.68 Å and 1 Sr at 2.73 Å, where F had 4 Sr at 2.49 to 2.57 Å and 3 F at 2.89 Å (of which 3 Sr are now 2.74 to 3.25 Å away and 3 F are now 3.12 to 3.58 Å away), and lies 1.0 Å off the site, and one C atom has moved 0.7 Å towards the defect's site. At a charge of +3, it has 2 C at 1.68 Å, where F had 4 Sr at 2.49 to 2.57 Å and 3 F at 2.89 Å (of which 4 Sr are now 2.79 to 3.71 Å away and 3 F are now 3.35 to 3.65 Å away), and lies 1.2 Å off the site, and one Sr atom has moved 0.9 Å away from the defect's site.", "These energies put the crystal 16 meV per atom above its competing phases of other formulas, which is within the functional's error, so it is taken as level with them, which narrows the chemical potentials' range or fixes them.", "F₂ is taken as no richer than at 1000 K and 1 bar, and all else is at 0 K. With the Fermi level less than 0.11 eV above the valence-band top its energy is below zero, so it would form until it had pushed the Fermi level back.", "The size correction reaches 3.0 eV, so the energy at a charge of +3 is less sure. The level (+3/+1) lies inside r²SCAN's own valence band, and would leave the gap if it moved with that edge to HSE06's. By this method, the last hole at a charge of +3 is bound hardly more deeply, if at all, than one that traps itself in the perfect crystal, which gains 0.85 eV with its self-interaction avoided. So it may belong or pass to the host, and that charge may not be stable. Only the nearest neighbours are listed, so longer bonds may be left out. HSE06 often makes so wide a gap too narrow, by a few tenths of an eV or, in the widest, by over 2 eV, so levels may lie further from one edge or both than is given, and one just inside the true gap may be missed. The edges' error also passes into the formation energies of charged states, and of those with a shallow or localised carrier."]}, "run_times": {"this_property": ["Our DFT code, r²SCAN single point (6 atoms, 96 k-points): 5 s on 4 vCPUs (AMD EPYC).", "Our DFT code, HSE06 single point with band energies (6 atoms, 50 k-points, bands at 2 k-points): 14 s on 16 vCPUs (AMD EPYC).", "Our DFT code, r²SCAN single point with band energies (6 atoms, 192 k-points, bands at 4 k-points): 7 s on 4 vCPUs (AMD EPYC).", "Our DFT code, r²SCAN DFPT Γ-point phonons, permittivity and Born charges with their ground state (6 atoms, 96 k-points, further k-points of its own for the field's response): 11 s on 16 vCPUs (AMD EPYC).", "pydefect, finite-size charge corrections, 18 runs: 2 s each on 4 vCPUs, summing to 36 s.", "Our DFT code, r²SCAN single point, 6 runs (48 atoms, 1 k-point): from 33 s (charged cell) to 63 s (spin-polarised) on 4 vCPUs (Intel Xeon), summing to 4.3 min.", "Its runs, timed or not, include those on the perfect crystal, and any on an element, but not those behind its hull of competing phases."]}}